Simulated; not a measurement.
{"material": "Ni(001) on Ga₂O₃(100) (β-gallia structure)", "family": "metal films on oxides and halides", "design": {"metal": "Ni(001)", "substrate": "Ga2O3(100)"}, "interface": "Ni(001) on Ga₂O₃(100) (β-gallia structure)", "metal_structure": "fcc", "model": "A clean film on a clean face, at 0 K. It is strained to a common cell with at least six of its atoms to a layer, and never to a smaller one or a multiple of that, even where the two lattices match, so it usually meets the face at many different sites. The work of adhesion is the work to part them, or twice the metal's surface energy if that is less. The contact angle follows from it by the Young–Dupré equation.", "method": "r²SCAN+rVV10 with PAW at 450 eV, in the DFT code. The learned potential PET-MAD searched for the face's reconstruction and the film's placing, and DFT relaxed the lowest that it found, with the ceramic's lower half held and the film's outer layers rigid. There is no dipole correction. Each material's crystal and surface energy, and an insulator's band edges, were calculated once beforehand, and aren't among this design's timed runs.", "check_against_measurements": {"summary": "The work of adhesion was compared with published wetting, mostly read at second hand (Harding 1970, Ogino 1973, Li 1992, Gladkikh 2015, and others). Nearly all is of liquid drops, whose works were divided by 0.78, the median ratio of the liquids' measured tensions to the calculated surface energies. On 46 pairs, changes were 0.73 J/m² off, against 0.84 for predicting none, but changes of substrate alone were no better than predicting none, and Fe, Co and Ni on silica came out about 1 J/m² too low. So the least change is supported only for a change of metal. A single contact angle, fitted to all pairs, does better, at 0.60. Pairs that reacted in the laboratory were left out, though some are allowed here, such as Ti on MgO. The angle was not scored, and the height and the barrier are unchecked. Three pairs that were found later, on Y₂O₃ and BaTiO₃, were missed by 0.4 to 0.6 J/m², and leave those figures nearly as they are. Only 16 of the listed crystals were compared, so the rest are unchecked, as are films of Sb, Bi and compounds.", "properties": {"work of adhesion": {"bar": "missed, with an error in a change of 0.73 J/m² where at most 0.45 was allowed, and 73% of signs right where 80% were needed", "least_change_taken_as_resolved": "0.8 J/m²"}}, "failed": {"a work of adhesion's change between two substrates": "an error in a change of 0.68 J/m², against a bar of 0.45 and 0.60 for predicting no change"}}, "warnings": ["A barrier below about 1 eV may be no barrier at all, since r²SCAN's Fermi level stops near its own conduction edge, which lies up to 0.8 eV below HSE06's.", "The pair was screened for reactions by a potential with no spin, which can miss this metal's."], "work_of_adhesion_J_per_m2": 1.15, "work_to_part_J_per_m2": 1.15, "work_to_part_before_sides_relax_J_per_m2": 1.57, "work_to_part_by_PET_MAD_J_per_m2": 0.84, "given_back_as_sides_relax_J_per_m2": {"film": 0.14, "ceramic": 0.28}, "contact_angle_degrees": 127, "metal_surface_energy_J_per_m2": 2.91, "ceramic_surface_energy_mean_of_both_faces_J_per_m2": 0.88, "first_layer_above_highest_ceramic_atom_angstrom": 2.07, "first_layer_to_nearest_ceramic_atom": {"Ni–O": {"least_angstrom": 2.05, "mean_angstrom": 2.44, "film_atoms": 15, "film_atoms_near_the_least": 8, "near_means_within_angstrom": 0.35}, "Ni–Ga": {"least_angstrom": 2.45, "mean_angstrom": 2.85, "film_atoms": 15, "film_atoms_near_the_least": 8, "near_means_within_angstrom": 0.35}}, "in_the_top_angstrom_of_a_cell_of_the_bare_face": "2 O and 2 Ga", "area_angstrom2": 87.8, "film_principal_strains": [0.0386, -0.0615], "angle_as_laid_between_film_shortest_in_plane_bond_and_face_shortest_repeat_degrees": 9.0, "k_mesh": [3, 3, 1], "electron_barrier_with_HSE06_edges_eV": 0.53, "ceramic_HSE06_gap_on_its_mesh_eV": 4.26, "barrier_range_over_the_middle_atoms_eV": 0.58, "barrier_definition": "The bulk's HSE06 conduction edge, lined up on the electrostatic potential at the slab's middle atoms, less the slab's r²SCAN+rVV10 Fermi level. The range is the span of those atoms' line-ups. That span is between single sites of a thin, relaxed slab, and isn't the mean's error. In 173 test designs the innermost atoms alone moved the mean by at most about 0.25 eV.", "bulk_HSE06_and_r2SCAN_edges_seconds_on_16_CPUs": 66, "crystals": ["Ga₂O₃ is indexed in C2/m, with a = 12.210 Å, b = 3.032 Å, c = 5.794 Å, β = 103.8°, as DFT relaxed it."], "structure_relaxed_by_PET_MAD": {"cell_angstrom": [[-6.065, 5.794, 0.0], [-9.097, -5.794, 0.0], [0.0, 0.0, 28.431]], "elements": ["O", "O", "O", "O", "O", "O", "O", "O", "O", "O", "Ga", "Ga", "Ga", "Ga", "Ga", "Ga", "Ga", "Ga", "Ga", "Ga", "O", "O", "O", "O", "O", "O", "O", "O", "O", "O", "Ga", "Ga", "Ga", "Ga", "Ga", "Ga", "Ga", "Ga", "Ga", "Ga", "O", "O", "O", "O", "O", "O", "O", "O", "O", "O", "O", "O", "O", "O", "O", "O", "O", "O", "O", "O", "Ga", "Ga", "Ga", "Ga", "Ga", "Ga", "Ga", "Ga", "Ga", "Ga", "O", "O", "O", "O", "O", "O", "O", "O", "O", "O", "Ga", "Ga", "Ga", "Ga", "Ga", "Ga", "Ga", "Ga", "Ga", "Ga", "O", "O", "O", "O", "O", "O", "O", "O", "O", "O", "Ni", "Ni", "Ni", "Ni", "Ni", "Ni", "Ni", "Ni", "Ni", "Ni", "Ni", "Ni", "Ni", "Ni", "Ni", "Ni", "Ni", "Ni", "Ni", "Ni", "Ni", "Ni", "Ni", "Ni", "Ni", "Ni", "Ni", "Ni", "Ni", "Ni", "Ni", "Ni", "Ni", "Ni", "Ni", "Ni", "Ni", "Ni", "Ni", "Ni", "Ni", "Ni", "Ni", "Ni", "Ni", "Ni", "Ni", "Ni", "Ni", "Ni", "Ni", "Ni", "Ni", "Ni", "Ni", "Ni", "Ni", "Ni", "Ni", "Ni"], "positions_angstrom": [[-6.066, -0.172, 5.5], [-3.034, -0.172, 5.5], [-6.066, 5.622, 5.5], [-12.13, -0.172, 5.5], [-9.098, -0.172, 5.5], [-6.063, -2.681, 5.521], [-9.095, 3.113, 5.521], [-6.063, 3.113, 5.521], [-12.127, -2.681, 5.521], [-9.095, -2.681, 5.521], [-4.549, -1.424, 5.765], [-7.582, 4.37, 5.765], [-13.646, -1.424, 5.765], [-10.614, -1.424, 5.765], [-7.582, -1.424, 5.765], [-12.128, 1.465, 6.404], [-9.096, 1.465, 6.404], [-6.063, 1.465, 6.404], [-3.031, 1.465, 6.404], [-9.096, -4.329, 6.404], [-10.612, 1.456, 7.475], [-7.58, 1.456, 7.475], [-4.548, 1.456, 7.475], [-10.612, -4.338, 7.475], [-7.58, -4.338, 7.475], [-4.548, -1.391, 7.658], [-7.58, 4.403, 7.658], [-13.644, -1.391, 7.658], [-10.612, -1.391, 7.658], [-7.58, -1.391, 7.658], [-6.064, -1.428, 8.669], [-3.032, -1.428, 8.669], [-6.064, 4.366, 8.669], [-12.128, -1.428, 8.669], [-9.096, -1.428, 8.669], [-10.613, 1.556, 9.451], [-7.581, 1.556, 9.451], [-4.548, 1.556, 9.451], [-10.613, -4.239, 9.451], [-7.581, -4.239, 9.451], [-6.064, -3.031, 9.529], [-9.097, 2.764, 9.529], [-6.064, 2.764, 9.529], [-3.032, 2.764, 9.529], [-9.097, -3.031, 9.529], [-12.129, 0.158, 9.618], [-9.097, 0.158, 9.618], [-6.064, 0.158, 9.618], [-3.032, 0.158, 9.618], [-9.097, -5.636, 9.618], [-10.609, 1.331, 11.48], [-7.585, 1.328, 11.476], [-4.547, 1.332, 11.479], [-1.521, 1.334, 11.484], [-7.58, -4.462, 11.484], [-4.552, -1.269, 11.593], [-7.591, 4.53, 11.566], [-13.64, -1.276, 11.556], [-10.611, -1.282, 11.573], [-7.581, -1.275, 11.593], [-6.069, -0.061, 11.607], [-3.038, -0.054, 11.603], [-6.063, 5.732, 11.587], [-12.126, -0.061, 11.589], [-9.1, -0.066, 11.602], [-4.548, -2.882, 12.455], [-7.593, 2.918, 12.421], [-4.538, 2.918, 12.433], [-10.618, -2.881, 12.455], [-7.582, -2.881, 12.466], [-6.058, -2.943, 13.522], [-9.089, 2.898, 13.518], [-6.07, 2.926, 13.478], [-3.039, 2.878, 13.538], [-9.107, -2.924, 13.528], [-12.122, 0.015, 13.543], [-9.107, 0.063, 13.568], [-6.073, 0.106, 13.57], [-3.035, 0.09, 13.578], [-9.09, -5.749, 13.54], [-10.622, 0.002, 14.579], [-7.591, 0.056, 14.593], [-4.559, 0.045, 14.593], [-1.503, 0.059, 14.559], [-13.636, 0.026, 14.543], [-6.052, -2.845, 15.458], [-9.119, 2.946, 15.449], [-6.097, 2.97, 15.379], [-12.148, -2.905, 15.471], [-9.066, -2.859, 15.459], [-4.53, -1.571, 15.478], [-7.545, 4.299, 15.581], [-4.574, 4.243, 15.541], [-10.664, -1.587, 15.561], [-7.583, -1.574, 15.452], [-10.627, 1.528, 15.644], [-7.604, 1.67, 15.571], [-4.613, 1.629, 15.602], [-10.539, -4.222, 15.632], [-7.533, -4.244, 15.597], [-21.611, -2.543, 17.851], [-24.027, -2.258, 17.831], [-26.341, -1.639, 17.524], [-18.659, -0.503, 17.77], [-21.102, -0.245, 17.8], [-23.559, 0.044, 17.768], [-25.945, 0.764, 17.537], [-22.423, -4.745, 17.51], [-24.874, -4.518, 17.543], [-18.064, 1.842, 17.769], [-20.416, 2.019, 17.57], [-22.874, 2.277, 17.57], [-19.173, -2.809, 17.783], [-19.778, 4.403, 17.518], [-16.287, -1.114, 17.539], [-20.729, -3.901, 19.467], [-23.175, -3.585, 19.474], [-25.618, -3.104, 19.422], [-17.654, -1.983, 19.406], [-20.129, -1.537, 19.495], [-22.606, -1.189, 19.5], [-25.08, -0.754, 19.414], [-27.469, -0.346, 19.293], [-14.729, -0.062, 19.306], [-17.103, 0.338, 19.406], [-19.543, 0.807, 19.47], [-21.971, 1.137, 19.452], [-24.386, 1.519, 19.43], [-18.94, 3.158, 19.426], [-21.33, 3.416, 19.338], [-21.665, -2.53, 21.198], [-24.091, -2.144, 21.198], [-26.517, -1.757, 21.198], [-18.633, -0.598, 21.198], [-21.059, -0.212, 21.198], [-23.484, 0.174, 21.198], [-25.91, 0.56, 21.198], [-22.272, -4.848, 21.198], [-24.697, -4.461, 21.198], [-18.026, 1.719, 21.198], [-20.452, 2.106, 21.198], [-22.878, 2.492, 21.198], [-19.239, -2.916, 21.198], [-19.846, 4.423, 21.198], [-16.207, -0.985, 21.198], [-20.755, -3.882, 22.931], [-23.181, -3.496, 22.931], [-25.607, -3.109, 22.931], [-17.723, -1.95, 22.931], [-20.149, -1.564, 22.931], [-22.575, -1.178, 22.931], [-25.0, -0.792, 22.931], [-27.426, -0.405, 22.931], [-14.691, -0.019, 22.931], [-17.117, 0.367, 22.931], [-19.542, 0.754, 22.931], [-21.968, 1.14, 22.931], [-24.394, 1.526, 22.931], [-18.936, 3.071, 22.931], [-21.362, 3.458, 22.931]]}, "structure_relaxed_by_DFT": {"cell_angstrom": [[-6.065, 5.794, 0.0], [-9.097, -5.794, 0.0], [0.0, 0.0, 28.431]], "elements": ["O", "O", "O", "O", "O", "O", "O", "O", "O", "O", "Ga", "Ga", "Ga", "Ga", "Ga", "Ga", "Ga", "Ga", "Ga", "Ga", "O", "O", "O", "O", "O", "O", "O", "O", "O", "O", "Ga", "Ga", "Ga", "Ga", "Ga", "Ga", "Ga", "Ga", "Ga", "Ga", "O", "O", "O", "O", "O", "O", "O", "O", "O", "O", "O", "O", "O", "O", "O", "O", "O", "O", "O", "O", "Ga", "Ga", "Ga", "Ga", "Ga", "Ga", "Ga", "Ga", "Ga", "Ga", "O", "O", "O", "O", "O", "O", "O", "O", "O", "O", "Ga", "Ga", "Ga", "Ga", "Ga", "Ga", "Ga", "Ga", "Ga", "Ga", "O", "O", "O", "O", "O", "O", "O", "O", "O", "O", "Ni", "Ni", "Ni", "Ni", "Ni", "Ni", "Ni", "Ni", "Ni", "Ni", "Ni", "Ni", "Ni", "Ni", "Ni", "Ni", "Ni", "Ni", "Ni", "Ni", "Ni", "Ni", "Ni", "Ni", "Ni", "Ni", "Ni", "Ni", "Ni", "Ni", "Ni", "Ni", "Ni", "Ni", "Ni", "Ni", "Ni", "Ni", "Ni", "Ni", "Ni", "Ni", "Ni", "Ni", "Ni", "Ni", "Ni", "Ni", "Ni", "Ni", "Ni", "Ni", "Ni", "Ni", "Ni", "Ni", "Ni", "Ni", "Ni", "Ni"], "positions_angstrom": [[-6.066, -0.172, 5.5], [-3.034, -0.172, 5.5], [-6.066, 5.622, 5.5], [-12.13, -0.172, 5.5], [-9.098, -0.172, 5.5], [-6.063, -2.681, 5.521], [-9.095, 3.113, 5.521], [-6.063, 3.113, 5.521], [-12.127, -2.681, 5.521], [-9.095, -2.681, 5.521], [-4.549, -1.424, 5.765], [-7.582, 4.37, 5.765], [-13.646, -1.424, 5.765], [-10.614, -1.424, 5.765], [-7.582, -1.424, 5.765], [-12.128, 1.465, 6.404], [-9.096, 1.465, 6.404], [-6.063, 1.465, 6.404], [-3.031, 1.465, 6.404], [-9.096, -4.329, 6.404], [-10.612, 1.456, 7.475], [-7.58, 1.456, 7.475], [-4.548, 1.456, 7.475], [-10.612, -4.338, 7.475], [-7.58, -4.338, 7.475], [-4.548, -1.391, 7.658], [-7.58, 4.403, 7.658], [-13.644, -1.391, 7.658], [-10.612, -1.391, 7.658], [-7.58, -1.391, 7.658], [-6.064, -1.428, 8.669], [-3.032, -1.428, 8.669], [-6.064, 4.366, 8.669], [-12.128, -1.428, 8.669], [-9.096, -1.428, 8.669], [-10.613, 1.556, 9.451], [-7.581, 1.556, 9.451], [-4.548, 1.556, 9.451], [-10.613, -4.239, 9.451], [-7.581, -4.239, 9.451], [-6.064, -3.031, 9.529], [-9.097, 2.764, 9.529], [-6.064, 2.764, 9.529], [-3.032, 2.764, 9.529], [-9.097, -3.031, 9.529], [-12.129, 0.158, 9.618], [-9.097, 0.158, 9.618], [-6.064, 0.158, 9.618], [-3.032, 0.158, 9.618], [-9.097, -5.636, 9.618], [-10.611, 1.334, 11.453], [-7.588, 1.33, 11.447], [-4.548, 1.335, 11.45], [-1.521, 1.337, 11.454], [-7.583, -4.457, 11.457], [-4.554, -1.273, 11.557], [-7.592, 4.525, 11.522], [-13.641, -1.278, 11.516], [-10.614, -1.285, 11.538], [-7.585, -1.282, 11.557], [-6.072, -0.068, 11.611], [-3.037, -0.059, 11.608], [-6.064, 5.729, 11.595], [-12.127, -0.063, 11.597], [-9.102, -0.07, 11.611], [-4.552, -2.878, 12.451], [-7.598, 2.922, 12.406], [-4.54, 2.924, 12.418], [-10.62, -2.878, 12.447], [-7.585, -2.878, 12.467], [-6.06, -2.942, 13.494], [-9.09, 2.904, 13.484], [-6.074, 2.936, 13.435], [-3.043, 2.882, 13.499], [-9.114, -2.925, 13.499], [-12.129, 0.019, 13.517], [-9.113, 0.068, 13.539], [-6.081, 0.11, 13.532], [-3.031, 0.09, 13.542], [-9.093, -5.748, 13.515], [-10.627, 0.014, 14.563], [-7.594, 0.063, 14.576], [-4.563, 0.054, 14.558], [-1.506, 0.063, 14.548], [-13.641, 0.034, 14.536], [-6.058, -2.838, 15.455], [-9.127, 2.96, 15.433], [-6.093, 2.976, 15.341], [-12.154, -2.9, 15.445], [-9.072, -2.844, 15.448], [-4.533, -1.563, 15.418], [-7.542, 4.295, 15.544], [-4.578, 4.243, 15.502], [-10.674, -1.579, 15.521], [-7.588, -1.577, 15.388], [-10.631, 1.548, 15.602], [-7.599, 1.687, 15.516], [-4.617, 1.649, 15.53], [-10.554, -4.213, 15.596], [-7.543, -4.237, 15.568], [-21.624, -2.548, 17.856], [-24.036, -2.236, 17.839], [-26.389, -1.707, 17.547], [-18.651, -0.538, 17.77], [-21.084, -0.269, 17.806], [-23.521, 0.051, 17.776], [-25.92, 0.703, 17.541], [-22.362, -4.778, 17.526], [-24.822, -4.49, 17.557], [-18.057, 1.793, 17.777], [-20.419, 1.996, 17.569], [-22.887, 2.304, 17.568], [-19.192, -2.84, 17.797], [-19.809, 4.382, 17.545], [-16.254, -1.089, 17.557], [-20.724, -3.913, 19.46], [-23.177, -3.587, 19.464], [-25.605, -3.116, 19.431], [-17.659, -1.998, 19.401], [-20.122, -1.555, 19.498], [-22.594, -1.201, 19.5], [-25.06, -0.765, 19.411], [-27.456, -0.369, 19.324], [-14.721, -0.071, 19.333], [-17.105, 0.326, 19.407], [-19.539, 0.781, 19.467], [-21.961, 1.121, 19.437], [-24.374, 1.504, 19.43], [-18.919, 3.124, 19.427], [-21.322, 3.403, 19.356], [-21.658, -2.544, 21.22], [-24.084, -2.158, 21.22], [-26.51, -1.772, 21.22], [-18.626, -0.613, 21.22], [-21.052, -0.227, 21.22], [-23.478, 0.16, 21.22], [-25.903, 0.546, 21.22], [-22.265, -4.862, 21.22], [-24.69, -4.476, 21.22], [-18.019, 1.705, 21.22], [-20.445, 2.091, 21.22], [-22.871, 2.477, 21.22], [-19.232, -2.931, 21.22], [-19.839, 4.408, 21.22], [-16.2, -0.999, 21.22], [-20.748, -3.896, 22.954], [-23.174, -3.51, 22.954], [-25.6, -3.124, 22.954], [-17.716, -1.965, 22.954], [-20.142, -1.579, 22.954], [-22.568, -1.193, 22.954], [-24.994, -0.806, 22.954], [-27.419, -0.42, 22.954], [-14.684, -0.034, 22.954], [-17.11, 0.352, 22.954], [-19.536, 0.739, 22.954], [-21.961, 1.125, 22.954], [-24.387, 1.511, 22.954], [-18.929, 3.056, 22.954], [-21.355, 3.443, 22.954]]}, "run_times": ["search of a film's placings with PET-MAD (160 atoms): 106 s on 16 vCPUs (AMD EPYC).", "r²SCAN+rVV10 relaxation of a slab (160 atoms): 1,019 s on 60 vCPUs (AMD EPYC).", "r²SCAN+rVV10 relaxation of a slab, 4 runs (60 to 100 atoms): 87 to 1,312 s each on 16 vCPUs (AMD EPYC, Intel Xeon).", "r²SCAN+rVV10 levels of a slab (160 atoms): 165 s on 60 vCPUs (Intel Xeon)."]}